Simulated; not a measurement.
{"formula": "Ca2BN2F", "space_group": "Pnma", "property": "lattice thermal conductivity", "of": {"temperature_K": 600}, "method": {"name": "the phonons' Boltzmann equation with three-phonon, four-phonon and isotope scattering, and wave-like tunnelling between branches, on forces from r²SCAN", "program": "The DFT code, phono3py 4.13 and FourPhonon 1.3, with our own scripts for the force constants", "known_error": "In our test of r²SCAN near 300 K on 7 crystals with such strongly damped phonons, it was typically a factor of 1.4 from the measured value, and mostly too low."}, "notes": ["The crystal is taken as perfectly ordered, and any mixing of its elements on one kind of site, as in a solid solution, would usually lower the conductivity, and greatly if their masses differ widely.", "The conductivity is a mean over directions, for the perfect lattice as it is at 0 K, whether or not that survives to this temperature.", "The force constants were fitted to the forces in 58 randomly displaced supercells, with Born charges found by perturbation theory with r²SCAN.", "The strongest bonds set the cubic forces' share, which says little of a loosely held atom.", "The carriers' medians are weighted by the heat that each mode carries, and that of the free path needn't be the product of the other two. These medians follow whichever modes still carry the heat, so more scattering can raise them.", "The carriers' speed along a direction is only its part that way, and the figures that name no direction are of the mean.", "Branches are counted from the lowest at each wavevector.", "The phonons' mesh has 275 wavevectors, and a listed mode's share of the heat is that of all its equivalent wavevectors together. The modes nearest Γ also stand for the longer waves that the mesh misses, so their shares, and those of the lowest frequencies, depend on the mesh. The four-phonon rates are sampled at random, so the lifetime and share of a mode that is scattered mostly that way can be far off.", "Tunnelling between branches is in the conductivity, and is left out of the shares of the heat and of the medians.", "The grains' walls are taken to scatter every phonon. The values by axis within one grain have the bulk crystal's tunnelling.", "An element's sites are numbered in the order in which the structure lists them.", "Wavevectors q are in the reciprocal axes of the conventional cell.", "The remaining notes are on the crystal's structure and ground state.", "The gap in r²SCAN is typically 20 to 30% too narrow, by our tests."], "caution": "Some of these results are doubtful; see the notes after them.", "structure": {"cell": {"a": 9.151, "b": 3.649, "c": 9.948}, "sites": [["Ca", "4c", 0.0255, 0.25, 0.1568], ["Ca", "4c", 0.1755, 0.25, 0.5261], ["B", "4c", 0.2355, 0.25, 0.8246], ["N", "4c", 0.1533, 0.25, 0.9368], ["N", "4c", 0.3215, 0.25, 0.7178], ["F", "4c", 0.4593, 0.25, 0.105]], "relaxed_in": "r²SCAN", "starting_structure": "a calculated one from the Materials Project"}, "values": {"conductivity_W_per_m_K": 2.3, "conductivity_by_axis_W_per_m_K": {"a": 2.1, "b": 3.3, "c": 1.5}, "isotopically_pure_conductivity_W_per_m_K": 2.3, "conductivity_in_100_nm_grains_W_per_m_K": 2.1, "conductivity_by_axis_within_one_100_nm_grain_W_per_m_K": {"a": 1.9, "b": 3.0, "c": 1.4}, "frequency_below_which_heat_is_carried_in_100_nm_grains_cm-1": {"50%": 99, "90%": 205}, "percent_of_heat_by_the_lowest_three_branches_in_100_nm_grains": 49, "lattice_thermal_diffusivity_mm2_per_s": 0.87, "isochoric_heat_capacity_MJ_per_m3_K": 2.67, "heat_carriers": {"median_free_path_nm": 5.1, "median_speed_km_per_s": 3.1, "median_lifetime_ps": 1.5, "percent_of_heat_capacity_that_carries_half_the_heat": 1.8}, "heat_carriers_along_the_best_direction": {"median_speed_km_per_s": 2.4, "median_lifetime_ps": 1.3, "percent_of_heat_capacity_that_carries_half_the_heat": 1.8}, "heat_carriers_along_the_worst_direction": {"median_speed_km_per_s": 2.1, "median_lifetime_ps": 2.1, "percent_of_heat_capacity_that_carries_half_the_heat": 0.55}, "frequency_below_which_heat_is_carried_cm-1": {"50%": 84, "90%": 199}, "percent_of_heat_by_frequency_cm-1": {"0 to 50": 22, "50 to 100": 33, "100 to 150": 21, "150 to 200": 14, "200 to 250": 4, "250 to 300": 2, "over 300": 4}, "percent_of_heat_by_branch": {"1": 19, "2": 18, "3": 16, "4": 7, "5": 3, "6": 3, "7 to 72": 34}, "modes_that_carry_the_most_heat": [{"branch": 3, "at": "q = (1/5, 0, 0)", "equivalent_wavevectors": 2, "frequency_cm-1": 49, "speed_km_per_s": 6.5, "lifetime_ps": 8.5, "percent_of_heat": 3.5}, {"branch": 3, "at": "q = (0, 1/11, 0)", "equivalent_wavevectors": 2, "frequency_cm-1": 59, "speed_km_per_s": 6.9, "lifetime_ps": 5.4, "percent_of_heat": 2.9}, {"branch": 2, "at": "q = (1/5, 1/11, 0)", "equivalent_wavevectors": 4, "frequency_cm-1": 41, "speed_km_per_s": 3.5, "lifetime_ps": 12, "percent_of_heat": 2.5}, {"branch": 3, "at": "q = (0, 1/11, 1/5)", "equivalent_wavevectors": 4, "frequency_cm-1": 66, "speed_km_per_s": 6.2, "lifetime_ps": 3.4, "percent_of_heat": 2.3}, {"branch": 3, "at": "q = (1/5, 1/11, 0)", "equivalent_wavevectors": 4, "frequency_cm-1": 77, "speed_km_per_s": 6.8, "lifetime_ps": 2.3, "percent_of_heat": 1.8}, {"branch": 2, "at": "q = (1/5, 1/11, 1/5)", "equivalent_wavevectors": 8, "frequency_cm-1": 51, "speed_km_per_s": 3.6, "lifetime_ps": 4.2, "percent_of_heat": 1.7}, {"branch": 1, "at": "q = (1/5, 1/11, 1/5)", "equivalent_wavevectors": 8, "frequency_cm-1": 39, "speed_km_per_s": 3.1, "lifetime_ps": 5.2, "percent_of_heat": 1.6}, {"branch": 2, "at": "q = (0, 1/11, 1/5)", "equivalent_wavevectors": 4, "frequency_cm-1": 42, "speed_km_per_s": 4.1, "lifetime_ps": 5.1, "percent_of_heat": 1.5}], "heat_capacity_weighted_anharmonic_linewidth_percent_of_frequency": 4.5, "that_linewidth_without_four_phonon_scattering_percent": 2.4, "cubic_forces_at_classical_thermal_displacements_percent_of_harmonic": 24, "four_phonon_percent_of_heat_carrying_phonons_scattering": 21, "tunnelling_percent_of_conductivity": 26}, "ground_state": {"method": "r²SCAN", "program": "dft", "energy_above_hull_meV_per_atom": 0, "magnetic_order": "none"}, "notes_on_the_results": {"notes": ["The conductivity would be 32% higher without four-phonon scattering, and 1% lower in the relaxation-time approximation.", "Our own correction for the longest sound waves, which phono3py's mesh samples poorly, gives 9% of the conductivity.", "Tunnelling isn't calculated again for the mean values without four-phonon scattering, with one isotope of each element and in grains, but is held at 0.60 W/(m K).", "By the fitted force constants, the lowest optical mode at Γ is 61 cm⁻¹, moving the atoms mostly along b, with 59% of its kinetic energy on Ca (32% on Ca1 and 26% on Ca2) and 34% on N (21% on N1 and 13% on N2); and the lowest mode of the waves that double the cell, at q = (0, 0, 1/2), is 35 cm⁻¹, moving the atoms mostly along b, with 59% of its kinetic energy on Ca (30% on Ca1 and 29% on Ca2), 25% on N (14% on N1 and 11% on N2) and 11% on F. Under 40 cm⁻¹ the fit can be off by tens of cm⁻¹, and can hide a weak instability.", "At 600 K its phonons are strongly damped. Heat then also shifts their frequencies, which is left out, and can change the value by a third or more.", "A separate calculation of its harmonic spectrum, by frozen waves, found no imaginary mode at its own wavevectors."]}, "run_times": {"this_property": ["Drawing of randomly displaced supercells: 3 s on 4 vCPUs (AMD EPYC).", "r²SCAN single point, 8 runs (120 atoms, 1 k-point): 17 to 21 s each on 4 vCPUs (AMD EPYC), summing to 2.6 min.", "r²SCAN single point, 54 runs: from 9 s (96 atoms, 4 k-points) to 40 s (120 atoms, 2×2×2 k-mesh) on 16 vCPUs (AMD EPYC), summing to 15 min.", "r²SCAN DFPT permittivity and Born charges with their ground state (24 atoms, 32 k-points, further k-points of its own for the field's response): 16 s on 16 vCPUs (AMD EPYC).", "phono3py and FourPhonon, phonon Boltzmann transport with three-phonon scattering and randomly sampled four-phonon processes, after a fit of force constants to given forces (24 atoms, 275 three-phonon q-points): 5.3 min on 16 vCPUs (AMD EPYC).", "Together these used 5.8 vCPU-hours."]}}